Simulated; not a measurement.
{"formula": "PdSi3P4", "space_group": "I-42m", "property": "large polarons", "method": {"name": "r²SCAN, by Fröhlich's model and Feynman's solution of it, from the band masses, the Born charges and the vibrations at Γ", "program": "dft", "known_error": "In our tests on six simple semiconductors and halides, the electrons' coupling lay within 20% of the value that follows from measurements in five (listed by Devreese, arXiv:cond-mat/0004497) and was half of it in CuCl (whose measured phonon we took from memory), and holes, edges of d or f bands and compounds of Pb, Bi or Po weren't tested."}, "notes": ["Masses are in electron masses, at the polar phonons' energy from each band edge, and α is the Fröhlich coupling. The model leaves out short-range forces, which can trap a carrier whatever its α.", "Here k is in the reciprocal vectors of the cell that is given."], "caution": "Some of these results are doubtful; see the notes after them.", "structure": {"cell": {"a": 5.265, "c": 10.539}, "sites": [["Pd", "2a", 0, 0, 0], ["Si", "2b", 0, 0, 0.5], ["Si", "4d", 0, 0.5, 0.25], ["P", "8i", 0.2454, 0.2454, 0.3759]], "relaxed_in": "r²SCAN", "starting_structure": "a calculated one from the Alexandria database"}, "values": {"electron_frohlich_coupling": 0.171, "electron_polaron_binding_meV": 5.2, "electron_polaron_mass_m_e": 0.46, "hole_frohlich_coupling": null, "hole_polaron_binding_meV": null, "hole_polaron_mass_m_e": null, "mean_longitudinal_polar_phonon_meV": 30}, "ground_state": {"method": "r²SCAN", "program": "dft", "energy_above_hull_meV_per_atom": 39, "magnetic_order": "none"}, "notes_on_the_results": {"notes": ["ε∞ is 16.47 and ε₀ is 20.0, and 1/ε∞ − 1/ε₀, as a mean over directions, is 0.0109. The longitudinal polar modes that screen most lie between 14 and 64 meV. One mean stands for them only roughly.", "Electrons, at the zone-boundary point k = (0, 0, 1): the conductivity mass is 0.44, and α uses ⟨√m⟩² = 0.51. Summed over the polar modes, α is 0.17, and with a mean phonon of 30 meV the length √(ħ/2mω) is 15.7 Å. The polaron is bound by 5.2 meV, and its mass is 0.46. With the band's anisotropy, the coupling adds to the polaron's mass, to first order, as α = 0.21 would in a round band. By direction and band, the masses run from about 0.32 to 2.1 or more, so one mass stands for them only roughly.", "Holes, at Γ: the conductivity mass is 0.34, and α uses ⟨√m⟩² = 0.45, over 2 bands. Summed over the polar modes, α is 0.17, and with a mean phonon of 30 meV the length √(ħ/2mω) is 17.0 Å. The polaron is bound by 5.0 meV, and its mass is 0.36. With the band's anisotropy, the coupling adds to the polaron's mass, to first order, as α = 0.34 would in a round band. By direction and band, the masses run from about 0.15 to 25 or more, so one mass stands for them only roughly. The conductivity mass and the polaron's mass are unsure, since they depend on how the band is interpolated and averaged between the calculated directions. None of these numbers for the holes counts as a value, since in some directions their band turns back short of the energy at which its mass is fitted, so that the fitted masses jump from one direction to the next, and since in r²SCAN another valley at a point near k = (0.31, 0.31, 0.16), or a flat stretch of the band, lies within 0.05 eV of their edge, and the model leaves that out.", "Each band within 0.12 eV of an edge is calculated out to 0.4 Å⁻¹ from it, and interpolated smoothly between the calculated directions. The conductivity mass is from the carriers' mean squared speed in those bands, by Boltzmann's weights. Their kT is set to two fifths of the phonons' energy, so that a parabolic band's current would be carried at that energy.", "For the coupling and the range of masses, a band is taken as a parabola in each direction, which understates α and the polaron's mass where it flattens further out. Where it doesn't reach the phonons' energy, the parabola is fitted where it comes nearest to that, and is rough. In the coupling, a split-off band counts by its Boltzmann factor at 300 K, or is left out if it's over 0.04 eV away and flat in some direction. A polaron's mass is the conductivity mass times the factor that Feynman's whole solution gives for the ellipsoid that best fits its band.", "With so narrow a calculated gap, ε∞ and a light band's mass can be far off, and the polarons' values with them.", "The remaining notes are on the crystal's structure and ground state.", "In r²SCAN, a gap as narrow as this crystal's is often half the real one, or less."]}, "run_times": {"this_property": ["r²SCAN DFPT Γ-point phonons, permittivity and Born charges with their ground state (8 atoms, 147 k-points, further k-points of its own for the field's response): 41 s on 16 vCPUs (Intel Xeon).", "r²SCAN single point with band energies, 4 runs (8 atoms, 147 k-points): from 4 s (bands at 11 k-points) to 10 s (bands at 14 k-points) on 4 vCPUs, summing to 24 s.", "Together these used 13 vCPU-minutes."]}}